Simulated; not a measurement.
{"formula": "ZnGa2SiAs4", "space_group": "I-42m", "property": "point defect", "of": {"defect": "Mg on Ga's site"}, "method": {"name": "r²SCAN supercell at one k-point, searched from several starting structures in PBEsol, corrected for its size, and set against HSE06's band edges", "program": "VASP 6.6.1, with our DFT code for the band edges and the permittivity, and pydefect 0.10.1 for the correction", "known_error": "Twenty-four acceptors' levels were 0.26 eV from measured ones on average, and mostly too deep; formation energies were 0.5 eV off for Schottky and Frenkel pairs, nearly all in halides, and a like calculation of neutral oxygen vacancies was 0.8 eV off."}, "notes": ["Charges from +1 to −1 were calculated, in a supercell of 48 atoms whose images lie 10.5 Å apart. There, at one mean-value k-point, away from Γ, VASP relaxed six defect structures with PBEsol, and then, with r²SCAN, the best at each charge that the defect held. A relaxation stops, often at its first step in the second functional, once it is predicted to gain under 4 meV more in the first or 8 meV in the second, and that gain is counted. One that runs out of steps may have up to 50 meV left. The size correction (after Kumagai and Oba) uses a static permittivity of 13.1.", "Only the nearest neighbours are listed, so longer bonds may be left out.", "The remaining notes are on the crystal's structure and ground state.", "The gap in r²SCAN is typically 20 to 30% too narrow, by our tests."], "structure": {"cell": {"a": 5.637, "c": 11.126}, "sites": [["Zn", "2a", 0, 0, 0], ["Ga", "4d", 0, 0.5, 0.25], ["Si", "2b", 0, 0, 0.5], ["As", "8i", 0.2435, 0.2435, 0.3781]], "relaxed_in": "r²SCAN", "starting_structure": "a calculated one from the Alexandria database"}, "values": {"host_band_gap_eV": 1.68, "stable_charges": [0, -1], "transition_levels": [{"charges": "0/-1", "above_valence_band_eV": 0.02, "below_conduction_band_eV": 1.66, "kind": "shallow acceptor"}], "formation_energy_with_fermi_level_at_valence_band_top_eV": {"0": 1.04, "-1": 1.06}, "formation_energy_with_fermi_level_in_mid_gap_eV": 0.22, "growth_for_these_energies": {"favours_the_defect": "most", "chemical_potentials_from_elements_at_0_K_eV": {"Mg": -1.28, "Ga": -0.85}, "in_equilibrium_with": ["solid ZnSiAs₂ from the Materials Project", "solid Mg₃As₂ from the Materials Project", "solid MgAs₄ from the Materials Project"]}}, "ground_state": {"method": "r²SCAN", "program": "our DFT code", "energy_above_hull_meV_per_atom": 1, "magnetic_order": "none"}, "notes_on_the_results": {"notes": ["Aligned by the mean electrostatic potential, HSE06's valence-band top lies 0.19 eV below r²SCAN's, and its conduction-band bottom 0.22 eV above r²SCAN's, whose gap is 1.27 eV with the supercell's settings. Unless it is said below, a deep level stays put while those edges move, so its depth changes by that edge's shift.", "The level (0/−1) is shallow: no deeper state of its hole was found by a search that began in PBEsol, and a hydrogen-like model with a calculated band mass of 0.29 free-electron masses binds it by roughly 0.023 eV.", "At a charge of −1, it has 4 As at 2.53 Å, where Ga had 4 As at 2.45 Å.", "With the Fermi level less than 0.62 eV below the conduction-band bottom its energy is below zero, so it would form until it had pushed the Fermi level back."]}, "run_times": {"this_property": ["Our DFT code, r²SCAN single point (8 atoms, 75 k-points): 11 s on 4 vCPUs (AMD EPYC).", "Our DFT code, HSE06 single point with band energies (8 atoms, 5×5×5 k-mesh, bands at 3 k-points): 82 s on 16 vCPUs (AMD EPYC).", "Our DFT code, r²SCAN single point with band energies (8 atoms, 5×5×5 k-mesh, bands at 4 k-points): 11 s on 4 vCPUs (AMD EPYC).", "Our DFT code, r²SCAN DFPT Γ-point phonons, permittivity and Born charges with their ground state (8 atoms, 147 k-points, 8×8×8 k-mesh for the density and further k-points of its own for the field's response): 42 s on 16 vCPUs (AMD EPYC).", "pydefect, finite-size charge corrections, 5 runs: 2 to 9 s each on 4 vCPUs (AMD EPYC), summing to 18 s.", "Its runs, timed or not, include those on the perfect crystal, and any on an element, but not those behind its hull of competing phases."]}}